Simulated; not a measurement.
{"formula": "Mn3Cr3Te8", "space_group": "R-3m", "property": "electric field gradients and quadrupole couplings", "method": {"name": "r²SCAN+rVV10", "program": "dft", "known_error": "In our tests on 74 crystals, none a known magnet or with a U, 83 quadrupole couplings lay typically 10% from the measured ones, but small ones can be far off, and in four salts with nearly degenerate d orbitals Fe's Mössbauer splittings were mostly 1.6 to 3 times too large."}, "notes": ["The gradients are for atoms at rest. Vzz is the tensor's principal value of largest size. A coupling is the size of eQVzz/h, for the isotope's tabulated quadrupole moment Q (Stone, IAEA, INDC(NDS)-0833, 2021). A site's number counts its element's sites in the structure's order.", "Spin–orbit coupling is left out, which can move the gradients at and beside Te. In our tests it moved some heavy elements' by next to nothing, and Bi's in Bi₂Se₃ by over half.", "The gradients are those of the magnetic state, whose order, uneven filling of the orbitals or slight distortion can give a site a gradient or an asymmetry that the structure's symmetry forbids. Where it makes a site's atoms differ, the largest is given. An NQR line leaves out the hyperfine field of that order, which would split it.", "The remaining notes are on the crystal's structure and ground state.", "r²SCAN+rVV10 can give a metal moments that are too large, or that the real one lacks, and can choose the wrong order."], "caution": "Some of these results are doubtful; see the notes after them.", "values": {"sites": {"Mn1": {"Vzz_1e21_V_per_m2": -0.32, "asymmetry": 0.0, "Vzz_axis": "along c", "isotope": "55Mn", "quadrupole_coupling_size_MHz": 2.57, "highest_NQR_line_MHz": 0.771}, "Mn2": {"Vzz_1e21_V_per_m2": -0.3, "asymmetry": 0.0, "Vzz_axis": "along c (towards a neighbouring Te)", "isotope": "55Mn", "quadrupole_coupling_size_MHz": 2.4, "highest_NQR_line_MHz": 0.719}, "Cr": {"Vzz_1e21_V_per_m2": -0.96, "asymmetry": 0.81, "isotope": "53Cr", "quadrupole_coupling_size_MHz": 3.49, "highest_NQR_line_MHz": 1.92}, "Te1": {"Vzz_1e21_V_per_m2": 2.84, "asymmetry": 0.0}, "Te2": {"Vzz_1e21_V_per_m2": 3.13, "asymmetry": 0.1}}}, "structure": {"cell": {"a": 8.135, "c": 19.917}, "sites": [["Mn", "3a", 0, 0, 0], ["Mn", "6c", 0, 0, 0.3753], ["Cr", "9d", 0.5, 0, 0.5], ["Te", "6c", 0, 0, 0.2399], ["Te", "18h", 0.1546, 0.8454, 0.088]], "relaxed_in": "r²SCAN+rVV10", "starting_structure": "a calculated one from the Alexandria database"}, "ground_state": {"method": "r²SCAN+rVV10", "program": "dft", "energy_above_hull_meV_per_atom": 15, "magnetic_order": "ferromagnetic"}, "notes_on_the_results": {"notes": ["By Löwdin's projections, Mn1's d orbitals hold 5.38 electrons, and dxy + dx²−y² − (dxz + dyz)/2 − dz² is +0.01, with z along the axis of Vzz; Mn2's d orbitals hold 5.37 electrons, and dxy + dx²−y² − (dxz + dyz)/2 − dz² is 0.00, with z along the axis of Vzz. These counts move charge from anions to cations, so they compare only between sites with like neighbours, and to about 0.03 electron. A positive imbalance makes Vzz more positive, but uneven p orbitals, which aren't counted, often outweigh it.", "At Cr, Te1 and Te2, a coarser mesh of k-points may change the gradient by up to a quarter, or by 0.04 × 10²¹ V/m² where it is small.", "Where the asymmetry is near 1, Vzz's sign and axis say little.", "The remaining notes are on the crystal's structure and ground state.", "The Mn ions lie on a symmetry axis and, by a rough count from the net moment, may have their d level partly filled, and no run started from a Jahn–Teller distortion that alternates from ion to ion. So r²SCAN+rVV10 could have missed a gap that needs such a distortion, or an order of the orbitals or charges."]}, "run_times": {"this_property": ["r²SCAN+rVV10 single point with electric field gradients, 2 runs (14 atoms, spin-polarised): 62 s (6×6×6 k-mesh) and 94 s (8×8×8 k-mesh) on 16 vCPUs (Intel Xeon).", "r²SCAN+rVV10 single point (14 atoms, 6×6×6 k-mesh, spin-polarised): 62 s on 16 vCPUs (AMD EPYC).", "Together these used 58 vCPU-minutes."]}}